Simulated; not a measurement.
{"formula": "Zr2TiNi2Pd2As4", "space_group": "Pm", "property": "Bader charges", "method": {"name": "r²SCAN, with Bader's analysis of the density", "program": "our DFT code", "known_error": "In our tests on over 100 crystals, our DFT code's and VASP's mean charges of an element differed by 0.01 e in the median, and by about 0.3 e at most, in perchlorates, where our DFT code's match a calculation with all the electrons."}, "notes": ["Sites are numbered by element in the order of the structure's list, and are given only where an element's atoms differ by 0.05 e or more.", "A Bader charge is not an oxidation state: in a salt it's usually smaller, and in an alloy it also counts how the atoms share the space.", "Our own script averages the atoms' charges, and gives any maximum of the density on a bond between two like atoms of a non-metal or metalloid to those atoms.", "Electrons between the atoms, as in an electride, count as an atom's unless the density has a maximum there."], "structure": {"cell": {"a": 6.414, "b": 3.827, "c": 7.469, "beta": 90.97}, "sites": [["Zr", "1a", 0, 0, 0], ["Zr", "1b", 0.4458, 0.5, 0.4978], ["Ti", "1a", 0.5055, 0, 0.8626], ["Ni", "1a", 0.1176, 0, 0.6313], ["Ni", "1b", 0.8339, 0.5, 0.7361], ["Pd", "1a", 0.6082, 0, 0.2481], ["Pd", "1b", 0.3195, 0.5, 0.1229], ["As", "1a", 0.1846, 0, 0.3239], ["As", "1a", 0.7439, 0, 0.573], ["As", "1b", 0.2131, 0.5, 0.7965], ["As", "1b", 0.7131, 0.5, 0.0383]], "relaxed_in": "r²SCAN", "starting_structure": "a calculated one from the Open Quantum Materials Database"}, "values": {"mean_charges_e": {"Zr": 1.68, "Ti": 1.41, "Ni": -0.12, "Pd": -0.47, "As": -0.89}, "charges_of_unlike_sites_e": {"Pd1": -0.41, "Pd2": -0.53, "As1": -0.65, "As2": -0.86, "As3": -1.09, "As4": -0.96}, "mean_basin_volumes_Å3": {"Zr": 13.6, "Ti": 10.8, "Ni": 13.1, "Pd": 18.1, "As": 20.7}}, "ground_state": {"method": "r²SCAN", "program": "our DFT code", "energy_above_hull_meV_per_atom": 32, "magnetic_order": "none"}, "run_times": {"this_property": ["Our DFT code, r²SCAN single point with Bader charges (11 atoms, 480 k-points): 35 s on 16 vCPUs (Intel Xeon)."]}}